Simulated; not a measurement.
{"formula": "FrKNaBi", "space_group": "P-3m1", "property": "effective masses", "method": {"name": "r²SCAN+rVV10 without spin–orbit coupling or phonons, as the bare bands' conductivity masses, averaged over each edge's carriers at 300 K", "program": "The DFT code and BoltzTraP2 26.3.1", "known_error": "In our tests on two lead chalcogenides, of whose gaps spin–orbit coupling takes much, masses without it were about four times the measured ones or more."}, "notes": ["A carrier's mass is the harmonic mean over directions.", "The distance to the next band is the least at one k-point, among the states within 0.1 eV of the edge.", "Spin–orbit coupling splits a degenerate valence top, and can make the holes' density-of-states mass lighter.", "The remaining notes are on the crystal's structure and ground state.", "Nearly all the compounds of Fr from which the hull is built are copies of like elements' compounds, so a missing competing phase is likelier than usual.", "Without spin–orbit coupling, the gap in r²SCAN+rVV10 of a compound of Pb, Bi or Po can be far wider than the real one, as it is in PbTe and Bi₂Te₃.", "With spin–orbit coupling a gap in r²SCAN+rVV10 is usually too narrow, so it needn't be nearer the real one than the gap without."], "caution": "Some of these results are doubtful; see the notes after them.", "values": {"electron_mass_mₑ": 0.1, "electron_masses_by_direction_mₑ": {"in the ab plane": 0.089, "along c": 0.14}, "electron_density_of_states_mass_mₑ": 0.095, "effective_density_of_conduction_states_at_300_K_per_cm3": 7.3e+17, "conduction_bottom_at": "Γ", "distance_to_the_next_conduction_band_eV": 1.77, "hole_mass_mₑ": 2.5, "hole_masses_by_direction_mₑ": {"in the ab plane": 2.0, "along c": 4.5}, "hole_density_of_states_mass_mₑ": 4.1, "effective_density_of_valence_states_at_300_K_per_cm3": 2.1e+20, "valence_top_at": "Γ", "distance_to_the_next_valence_band_eV": 0.0}, "structure": {"cell": {"a": 5.763, "c": 12.229}, "sites": [["Fr", "2d", "1/3", "2/3", 0.0976], ["K", "2d", "1/3", "2/3", 0.4212], ["Na", "2c", 0, 0, 0.2862], ["Bi", "2d", "1/3", "2/3", 0.724]], "relaxed_in": "r²SCAN+rVV10", "starting_structure": "a guess, made by putting other elements into another crystal's structure, with its cell estimated from like compounds, by learned potentials and a fit to DFT's volumes"}, "ground_state": {"method": "r²SCAN+rVV10", "program": "dft", "energy_above_hull_meV_per_atom": 11, "magnetic_order": "none"}, "notes_on_the_results": {"notes": ["Spin–orbit coupling, which is left out, takes much of HSE06's gap, so the real masses may be far from these, and even several times lighter.", "Two bands meet at the valence top, to within 5 meV.", "With spin–orbit coupling HSE06 leaves little or no gap, so the real crystal may be a semimetal without these band edges."]}, "run_times": {"this_property": ["r²SCAN+rVV10 single point with band energies, 2 runs (8 atoms, 72 k-points): 17 s (bands at 28 k-points) and 20 s (bands at 36 k-points) on 4 vCPUs (AMD EPYC).", "r²SCAN+rVV10 single point with band energies, 4 runs (8 atoms, 72 k-points): from 17 s (bands at 83 k-points) to 43 s (bands at 320 k-points) on 16 vCPUs (Intel Xeon), summing to 1.9 min.", "BoltzTraP2, band interpolation and Boltzmann transport (8 atoms, 6 bands, 269 irreducible k-points): 20 s on 4 vCPUs (Intel Xeon).", "Together these used 34 vCPU-minutes."]}}